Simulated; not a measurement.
{"formula": "AgMn3O8", "space_group": "C2/m", "property": "phonon spectrum", "method": {"name": "harmonic phonons by finite displacements in r²SCAN+U", "program": "The DFT code for the forces and phonopy 4.13 for the interpolation, with our own scripts for the force constants and sums", "known_error": "In our tests on crystals that r²SCAN makes magnetic metals, the highest optical frequency at Γ, without any longitudinal shift, was typically 4% from the measured one and at worst 19% (12 crystals), but it gave a stable ferromagnet (hcp Co) a large imaginary mode in two programs."}, "notes": ["The force constants are from frozen waves at 6 distinct wavevectors, on a superlattice that is at least 9 Å across. The softest waves were calculated again with more k-points.", "The electrons are smeared by 0.15 eV, which weakens any anomaly that comes from the Fermi surface.", "On a superlattice under 10 Å across the displacements may be off by 5% or more, since it has few of the long waves on which they rest.", "The sums over the modes are given whether or not the crystal survives to each temperature, and leave out anharmonicity, thermal expansion, the electrons' part and the spins' part.", "The forces are those of its calculated ferrimagnetic order at 0 K.", "The k-points can move a metal's low modes far: in our tests a denser mesh raised one by half in one metal, and made a large imaginary one real in another.", "An instability that the Fermi surface causes between the calculated wavevectors could be missed, as could a weak one to a uniform strain.", "The Debye temperature is that of a Debye spectrum with the same mean frequency, and can lie far from the usual one, which rests on the sound waves.", "The dispersion's lines are in the reciprocal axes of the conventional cell, and run from Γ up to the wave that doubles the primitive cell. A point with * is interpolated, which is least sure for the lowest branches, and can make a real mode imaginary. On a superlattice under 10 Å across, a low mode with * can be off by half or more, as one was in our test of HfVGe.", "Wavevectors q are in the reciprocal axes of the conventional cell.", "The remaining notes are on the crystal's structure and ground state.", "r²SCAN+U can choose the wrong magnetic order, or give one to a crystal that really has none."], "caution": "Some of these results are doubtful; see the notes after them.", "values": {"has_imaginary_modes": false, "highest_frequency_cm-1": 864, "optical_frequencies_at_gamma_cm-1": [87, 109, 129, 134, 144, 158, 166, 196, 211, 242, 259, 276, 298, 322, 323, 328, 333, 340, 376, 386, 390, 429, 429, 443, 472, 687, 688, 689, 702, 736, 771, 829, 842], "frequencies_at_zone_boundary_cm-1": {"q = (1, 0, 0)": [34, 56, 73, 113, 122, 139, 147, 156, 191, 192, 192, 205, 217, 252, 265, 279, 285, 300, 318, 338, 339, 377, 384, 410, 426, 442, 457, 497, 667, 688, 695, 710, 744, 784, 812, 858], "q = (0, 0, 1/2)": [46, 64, 69, 88, 88, 105, 118, 155, 167, 174, 209, 224, 238, 242, 279, 283, 307, 325, 332, 338, 363, 363, 392, 403, 414, 432, 450, 477, 680, 690, 697, 711, 741, 768, 832, 844], "q = (1, 0, 1/2)": [63, 86, 94, 120, 128, 129, 130, 150, 164, 198, 209, 209, 225, 244, 248, 273, 291, 305, 332, 334, 339, 364, 396, 418, 429, 431, 455, 496, 678, 680, 683, 720, 741, 786, 805, 864], "q = (1/2, 1/2, 0)": [66, 73, 92, 118, 125, 149, 155, 164, 166, 208, 224, 229, 239, 246, 248, 248, 277, 296, 320, 324, 334, 379, 382, 408, 420, 440, 458, 486, 651, 654, 730, 734, 737, 786, 823, 846], "q = (1/2, 1/2, 1/2)": [77, 80, 93, 112, 117, 150, 157, 165, 187, 209, 212, 226, 241, 248, 256, 260, 270, 302, 306, 317, 351, 352, 408, 412, 419, 430, 452, 484, 653, 658, 723, 732, 735, 790, 824, 846]}, "dispersion_cm-1": {"(ζ, 0, 0)": {"ζ = 0": [0, 0, 0, 87, 109, 129, 134, 144, 158, 166, 196, 211, 242, 259, 276, 298, 322, 323, 328, 333, 340, 376, 386, 390, 429, 429, 443, 472, 687, 688, 689, 702, 736, 771, 829, 842], "ζ = 1/2*": [49, 59, 75, 95, 101, 127, 143, 145, 167, 174, 205, 212, 236, 250, 266, 281, 307, 312, 326, 338, 342, 369, 375, 406, 420, 436, 460, 486, 673, 692, 693, 706, 741, 777, 816, 853], "ζ = 1": [34, 56, 73, 113, 122, 139, 147, 156, 191, 192, 192, 205, 217, 252, 265, 279, 285, 300, 318, 338, 339, 377, 384, 410, 426, 442, 457, 497, 667, 688, 695, 710, 744, 784, 812, 858]}, "(0, ζ, 0)": {"ζ = 0": [0, 0, 0, 87, 109, 129, 134, 144, 158, 166, 196, 211, 242, 259, 276, 298, 322, 323, 328, 333, 340, 376, 386, 390, 429, 429, 443, 472, 687, 688, 689, 702, 736, 771, 829, 842], "ζ = 1/2*": [70, 77, 82, 119, 131, 134, 162, 164, 192, 197, 213, 217, 241, 244, 248, 252, 293, 294, 311, 329, 335, 363, 401, 407, 416, 445, 456, 483, 651, 652, 732, 736, 738, 783, 826, 843], "ζ = 1": [34, 56, 73, 113, 122, 139, 147, 156, 191, 192, 192, 205, 217, 252, 265, 279, 285, 300, 318, 338, 339, 377, 384, 410, 426, 442, 457, 497, 667, 688, 695, 710, 744, 784, 812, 858]}, "(0, 0, ζ)": {"ζ = 0": [0, 0, 0, 87, 109, 129, 134, 144, 158, 166, 196, 211, 242, 259, 276, 298, 322, 323, 328, 333, 340, 376, 386, 390, 429, 429, 443, 472, 687, 688, 689, 702, 736, 771, 829, 842], "ζ = 1/4*": [26, 40, 54, 74, 114, 116, 134, 138, 165, 171, 202, 222, 233, 252, 280, 288, 312, 325, 329, 339, 346, 376, 383, 398, 423, 430, 448, 474, 684, 689, 692, 707, 738, 770, 830, 843], "ζ = 1/2": [46, 64, 69, 88, 88, 105, 118, 155, 167, 174, 209, 224, 238, 242, 279, 283, 307, 325, 332, 338, 363, 363, 392, 403, 414, 432, 450, 477, 680, 690, 697, 711, 741, 768, 832, 844]}}, "density_of_states": {"bin_width_cm-1": 50, "percent_of_modes": [1, 8, 10, 9, 11, 9, 11, 5, 9, 5, 0, 0, 0, 6, 8, 3, 4, 1]}, "mean_frequency_cm-1": 366, "mean_frequency_by_element_cm-1": {"Ag": 123, "Mn": 340, "O": 407}, "debye_temperature_of_the_mean_frequency_K": 703, "widest_gap_cm-1": 153, "branch_groups": [{"branches": 28, "range_cm-1": [0, 497], "kinetic_energy_percent": {"O": 63, "Mn": 26, "Ag": 11}}, {"branches": 5, "range_cm-1": [650, 744], "kinetic_energy_percent": {"O": 81, "Mn": 19}}, {"branches": 1, "range_cm-1": [767, 790], "kinetic_energy_percent": {"O": 79, "Mn": 21}}, {"branches": 2, "range_cm-1": [805, 864], "kinetic_energy_percent": {"O": 76, "Mn": 24}}], "zero_point_energy_meV_per_atom": 68.2, "vibrational_free_energy_meV_per_atom": {"50 K": 68, "100 K": 66, "200 K": 57, "298 K": 39, "600 K": -48, "1000 K": -220}, "vibrational_entropy_J_per_K_mol_atoms": {"50 K": 1.5, "100 K": 5.2, "200 K": 13.3, "298 K": 20.1, "600 K": 34.9, "1000 K": 47.0}, "isochoric_heat_capacity_J_per_K_mol_atoms": {"50 K": 3.1, "100 K": 8.2, "200 K": 15.1, "298 K": 18.8, "600 K": 22.9, "1000 K": 24.2}, "isochoric_specific_heat_at_298_K_J_per_g_K": 0.564, "mean_on_site_force_constant_N_per_m": {"Ag": 139, "Mn": 537, "O": 204}, "rms_displacement_along_one_axis_at_298_K_Å": {"Ag": 0.098, "Mn": 0.075, "O": 0.105}, "rms_displacement_along_one_axis_at_0_K_Å": {"Ag": 0.041, "Mn": 0.038, "O": 0.062}, "rms_displacement_by_axis_at_298_K_Å": {"Ag": {"a": 0.099, "b": 0.113, "c": 0.078}, "Mn": {"a": 0.074, "b": 0.068, "c": 0.082}, "O": {"a": 0.102, "b": 0.113, "c": 0.1}}}, "structure": {"cell": {"a": 8.058, "b": 5.51, "c": 6.746, "beta": 91.73}, "sites": [["Ag", "2a", 0, 0, 0], ["Mn", "2c", 0, 0, 0.5], ["Mn", "4i", 0.36, 0, 0.2759], ["O", "4i", 0.2314, 0, 0.4681], ["O", "4i", 0.2563, 0, 0.0643], ["O", "8j", 0.0254, 0.2405, 0.7065]], "relaxed_in": "r²SCAN+U (U = 1.7 eV on Mn)", "starting_structure": "a guess, made by putting other elements into another crystal's structure, and relaxing or resizing it with learned potentials"}, "ground_state": {"method": "r²SCAN+U", "program": "dft", "energy_above_hull_meV_per_atom": 238, "magnetic_order": "ferrimagnetic", "kind_of_order_is_decided_in_this_method": false}, "notes_on_the_results": {"notes": ["The zone's boundary is listed only where a wave doubles the cell. The softest mode there has 97% of its kinetic energy on O. O moves furthest.", "It's calculated as a metal, without LO–TO splitting, so if the real crystal has a gap, the top of each band of modes may be too low.", "The remaining notes are on the crystal's structure and ground state.", "The magnetic order is undecided, since the lowest states are too close to rank with confidence.", "The gap depends on the order: in r²SCAN+U and on the same k-points, another state, with opposed spins and no net moment, has a gap of 0.21 eV.", "The crystal comes out as a metal with its U, which suits insulators: a U favours moments, and an order of charges or orbitals that would open a gap can be missed."]}, "run_times": {"this_property": ["r²SCAN+U single point, 126 runs (spin-polarised): from 21 s (12 atoms, 480 k-points) to 4.9 min (24 atoms, 576 k-points) on 16 vCPUs (AMD EPYC), summing to 3.8 h.", "phonopy, phonon spectrum and thermal properties from given force constants (12 atoms): 1 s on 4 vCPUs (AMD EPYC).", "phonopy, phonon density of states from given force constants (12 atoms): 2 s on 4 vCPUs (AMD EPYC).", "phonopy, phonon dispersion from given force constants (12 atoms): 2 s on 4 vCPUs (AMD EPYC).", "Together these used 61 vCPU-hours."]}}